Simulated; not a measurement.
{"formula": "Sr2CuO2Cl2", "space_group": "I4/mmm", "property": "relaxed structure and ground state", "method": {"name": "r²SCAN+rVV10", "program": "dft", "in_general": "The crystal is relaxed with density functional theory in a plane-wave PAW code, using r²SCAN+rVV10, with spin. That is r²SCAN, a meta-GGA functional, with the nonlocal rVV10 term for dispersion forces. DFT starts from a learned potential's guess (PET-MAD or PET-OMat) where that lies near the starting structure, and from the starting structure too where the guess goes far. A few collinear magnetic orders are tried wherever a moment survives, and the relaxation keeps the starting symmetry unless such an order lowers it. All this is at 0 K, for perfectly ordered crystals, without zero-point energy, spin–orbit coupling or a Hubbard U."}, "structure": {"cell": {"a": 3.947, "c": 15.573}, "sites": [["Sr", "4e", 0, 0, 0.3922], ["Cu", "2a", 0, 0, 0], ["O", "4c", 0, 0.5, 0], ["Cl", "4e", 0, 0, 0.1834]], "relaxed_in": "r²SCAN+rVV10", "starting_structure": "a measured one from the Crystallography Open Database", "before_relaxation": {"space_group": "I4/mmm", "cell": {"a": 3.975, "c": 15.618}, "sites": [["Sr", "4e", 0, 0, 0.3922], ["Cu", "2a", 0, 0, 0], ["O", "4c", 0, 0.5, 0], ["Cl", "4e", 0, 0, 0.1832]]}}, "values": {"volume_Å3_per_atom": 17.33, "density_g_per_cm3": 4.68, "formation_energy_eV_per_atom": -2.456, "cohesive_energy_eV_per_atom": 4.79, "band_gap_eV": 0.59, "least_direct_gap_eV": 1.25, "magnetic_order": "antiferromagnetic", "net_spin_moment_μB_per_formula_unit": 0.0, "largest_atomic_spin_moment_μB": 0.5}, "measured": ["Measured at an unlisted temperature: a = 3.975 Å and c = 15.618 Å (Grande and Müller-Buschbaum, Zeitschrift für anorganische und allgemeine Chemie, 1975; COD 2002194). The relaxed volume is 1.7% smaller. In the measured cell, the relaxed fractional coordinates put every atom within 0.01 Å of its measured place."], "notes_on_the_results": {"notes": ["Relaxed Sr₂CuO₂Cl₂: space group I4/mmm, 7 atoms in the primitive cell, 17.33 Å³ per atom, 4.68 g/cm³", "Neighbours: Sr has 4 O at 2.59 Å, 5 Cl (4 at 3.03 and 1 at 3.25 Å) and 4 Cu at 3.26 Å. Cu has 4 O at 1.97 Å and 2 Cl at 2.86 Å [CuO₄Cl₂ octahedron, uneven bonds]. O has 2 Cu at 1.97 Å (180° apart) and 4 Sr at 2.59 Å. Cl has 1 Cu at 2.86 Å and 5 Sr (4 at 3.03 and 1 at 3.25 Å). The shortest Sr–Sr distance is 3.36 Å and Cu–Cu 3.95 Å.", "Formation energy: −2.456 eV per atom, from fcc Sr (space group Fm-3m, ferromagnetic in r²SCAN+rVV10, unlike the real metal; the moments lower it by about 8 meV per atom), fcc Cu (space group Fm-3m), O₂ molecules and Cl₂ molecules.", "Magnetism: antiferromagnetic, with no net moment. Spins are opposed in all of the Cu–Cu pairs at 3.95 Å and in none at 5.58 Å. The spins form alternating (110) layers, 2.8 Å apart. The pairs that O bridges at over 140° are Cu–O–Cu at 3.95 Å (180°), all opposed. The moments within atomic spheres, whose radii are about 0.4 of each atom's shortest bond and so grow with it, are Cu ±0.50 μB.", "This is the lowest state found from seven collinear starts. On the structure relaxed from parallel spins, rougher runs with fewer k-points give the states these energies in meV per Cu, by the share of Cu–Cu pairs that are opposed: this order (all at 3.94 Å), −73; parallel (0.1 μB on Cu), 0. With each relaxed and with the full k-points, this state lies 78 meV per Cu below the state without moments. In the list, the state at 0 is a metal.", "Band gap (r²SCAN+rVV10): 0.59 eV, indirect. The least direct gap is 1.25 eV. That is in the zone of the magnetic cell, which is twice as large as the crystal's primitive cell and folds its bands."]}, "run_times": {"this_calculation": ["r²SCAN+rVV10 single point, 9 runs: from 4 s (7 atoms, 64 k-points, spin-polarised) to 15 s (14 atoms, 72 k-points, spin-polarised, light settings) on 4 vCPUs, summing to 77 s.", "r²SCAN+rVV10 single point, 6 runs (spin-polarised): from 6 s (14 atoms, 200 k-points) to 13 s (7 atoms, 800 k-points) on 16 vCPUs, summing to 52 s.", "r²SCAN+rVV10 relaxation, 6 runs (spin-polarised): from 6 s (14 atoms, 72 k-points, 4 steps) to 11 s (7 atoms, 400 k-points, 4 steps) on 16 vCPUs, summing to 56 s.", "r²SCAN+rVV10 single point with band energies, 3 runs (14 atoms, 200 k-points, spin-polarised): from 12 s (bands at 65 k-points) to 15 s (bands at 106 k-points) on 16 vCPUs (AMD EPYC), summing to 40 s.", "Together these used 45 vCPU-minutes."]}}